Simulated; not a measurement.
{"formula": "CaSc3", "space_group": "P-6m2", "property": "magnetic moments under pressure", "method": {"name": "r²SCAN, from cells of slightly less and more volume with the shape and atoms relaxed, at 0 K", "program": "dft", "known_error": "In our tests of r²SCAN on three strongly magnetic metals, the net moment's fall with pressure was within 12% of the measured one in two of them, but three times too small in YFe₂, and in 29 crystals whose d ln m/d ln V was 1 or more, another meta-GGA found no magnetic order in half, and typically differed by a factor of two in the rest."}, "notes": ["The remaining notes are on the crystal's structure and ground state.", "r²SCAN can give a metal moments that are too large, or that the real one lacks, and can choose the wrong order."], "caution": "Some of these results are doubtful; see the notes after them.", "structure": {"cell": {"a": 3.396, "c": 11.216}, "sites": [["Ca", "1a", 0, 0, 0], ["Sc", "1b", 0, 0, 0.5], ["Sc", "2h", "1/3", "2/3", 0.272]], "relaxed_in": "r²SCAN", "starting_structure": "a calculated one from the Alexandria database"}, "values": {"log_moment_slope_with_log_volume": null, "hydrostatic_bulk_modulus_GPa": 40.9}, "ground_state": {"method": "r²SCAN", "program": "dft", "energy_above_hull_meV_per_atom": 121, "magnetic_order": "antiferromagnetic"}, "notes_on_the_results": {"notes": ["With 2% less and more volume (steps of 0.02 in ln V), and the shape and atoms relaxed, in the same magnetic order, the pressure changes by +0.84 and −0.80 GPa, which is a bulk modulus of 40.9 GPa. Each 1% of volume changes a by 0.34% and c by 0.33%.", "The integral of the spin density's size, which is 0.50 μB per atom, changes by −14.23% when squeezed and by +1.25% when stretched. Those make no single slope, as where the spin state changes. The squeezed side alone gives a d ln m/d ln V of 7.12 and the stretched side 0.62, and neither counts as a result."]}, "run_times": {"this_property": ["r²SCAN relaxation in a fixed cell, 5 runs (4 atoms, 2,400 k-points, spin-polarised): from 69 s (2 steps) to 3.4 min (3 steps) on 16 vCPUs (Intel Xeon), summing to 12 min."]}}